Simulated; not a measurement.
{"formula": "CsGdSeS", "space_group": "P-6m2", "property": "relaxed structure and formation energy", "method": {"name": "r²SCAN+rVV10", "program": "dft"}, "notes": ["A learned potential took the relaxation's first steps, and DFT finished it. No distortion of lower symmetry was looked for, except any that an order of spins or orbitals brings, so the crystal may be unstable against one.", "The hull is built from a list of measured and predicted phases of these elements, in the same method. Most of those were relaxed by a learned potential and then loosely by DFT, which in a few left the potential's cell as it was.", "A label such as Cs1 counts that element's sites, in the structure's order.", "Its gap is called direct or indirect in the zone of the magnetic cell, which is twice as large as the crystal's primitive cell and folds its bands.", "The gap in r²SCAN+rVV10 is typically 20 to 30% too narrow, by our tests.", "r²SCAN+rVV10 can choose the wrong magnetic order, or give one to a crystal that really has none."], "structure": {"cell": {"a": 4.176, "c": 16.325}, "sites": [["Cs", "1a", 0, 0, 0], ["Cs", "1d", "1/3", "2/3", 0.5], ["Gd", "2i", "2/3", "1/3", 0.2423], ["Se", "2g", 0, 0, 0.3408], ["S", "2h", "1/3", "2/3", 0.1541]], "relaxed_in": "r²SCAN+rVV10", "before_relaxation": {"source": "a calculated one from the Open Quantum Materials Database", "space_group": "P-6m2", "cell": {"a": 4.213, "c": 16.434}, "sites": [["Cs", "1a", 0, 0, 0], ["Cs", "1d", "1/3", "2/3", 0.5], ["Gd", "2i", "2/3", "1/3", 0.2432], ["Se", "2g", 0, 0, 0.3411], ["S", "2h", "1/3", "2/3", 0.1559]]}}, "values": {"formation_energy_eV_per_atom": -2.072, "energy_above_hull_meV_per_atom": 4, "cohesive_energy_eV_per_atom": 4.78, "band_gap_eV": 2.29, "gap_is_direct": true, "least_direct_gap_eV": 2.29, "density_g_per_cm3": 5.4, "volume_Å3_per_atom": 30.82, "magnetic_order": "antiferromagnetic", "kind_of_order_is_decided_in_this_method": true, "net_moment_μB_per_formula_unit": 0.0, "dimensions_of_bonding": 3, "is_polar": false, "nearest_neighbours_Å": {"Gd–S": 2.81, "Gd–Se": 2.9, "Cs–S": 3.48, "Cs–Se": 3.54}, "neighbours": {"Cs1": "6 S at 3.48 Å [CsS₆ trigonal prism]", "Cs2": "6 Se at 3.54 Å [distorted CsSe₆ trigonal prism]", "Gd": "3 S at 2.81 Å and 3 Se at 2.90 Å [GdS₃Se₃ octahedron, angles 86 to 96°]", "Se": "3 Gd at 2.90 Å and 3 Cs at 3.54 Å", "S": "3 Gd at 2.81 Å and 3 Cs at 3.48 Å"}, "lowest_mixture_of_other_formulas": [{"formula": "CsGdSe2", "space_group": "P6_3/mmc", "share_of_atoms": 0.5, "formation_energy_eV_per_atom": -2.014, "structure_is_by_analogy": true}, {"formula": "CsGdS2", "space_group": "P6_3/mmc", "share_of_atoms": 0.5, "formation_energy_eV_per_atom": -2.139}], "energy_above_that_mixture_meV_per_atom": 4}, "notes_on_the_results": {"notes": ["Through its 3 Se and 3 S, Gd shares edges with 6 Gd. That count leaves out Cs.", "The formation energy is relative to bcc Cs, ferromagnetic hcp Gd, trigonal Se and orthorhombic S₈.", "Another structure of this formula, one from OQMD in space group P6_3mc, is level with the crystal, and has nearly the same volume."], "on_the_method": {"known_error": "On compounds with a large volume per atom in our tests, it missed measured formation enthalpies by 0.06 eV per atom and volumes by 1.7% on average. Its competing phases and elements may have used any of our builds. Put on one zero, their energies agreed within 0.13 meV per atom in nine of ten, but about one magnetic run in fifty ended in another state."}}, "run_times": {"relaxation_and_ground_state": ["The learned potential PET-OMat, first guess at the structure, which DFT may not use (8 atoms): 6 s on 4 vCPUs (AMD EPYC).", "r²SCAN+rVV10 single point, 8 runs (spin-polarised): from 14 s (8 atoms, 50 k-points, light settings) to 42 s (8 atoms, 243 k-points) on 4 vCPUs (Intel Xeon), summing to 3.1 min.", "r²SCAN+rVV10 single point, 9 runs (spin-polarised): from 17 s (16 atoms, 36 k-points, light settings) to 1.9 min (16 atoms, 200 k-points) on 16 vCPUs (Intel Xeon), summing to 5.8 min.", "r²SCAN+rVV10 relaxation (8 atoms, 72 k-points, spin-polarised, 5 steps): 10 s on 16 vCPUs (AMD EPYC).", "r²SCAN+rVV10 single point with band energies, 2 runs (16 atoms, 200 k-points, spin-polarised): 58 s (bands at 15 k-points) and 1.7 min (bands at 44 k-points) on 16 vCPUs (Intel Xeon).", "Together these used 2.5 vCPU-hours."]}}